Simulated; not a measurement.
{"material": "amorphous As₃₈Ge₃₁Se₃₁", "family": "infrared chalcogenide glasses", "design": {"base": "Se", "second": "As", "second_percent": 38, "third": "Ge", "third_percent": 31, "fourth": null, "fourth_percent": 0}, "nominal_atomic_percent": {"As": 38.0, "Ge": 31.0, "Se": 31.0}, "method": "One cell of this glass, which learned potentials quenched from the melt and DFT then relaxed. One cell's values scatter about the glass's. The melts were cooled under a load, which was chosen to bring six trial glasses near their measured densities. So fast a quench leaves more disorder than a real glass has, and the composition may really crystallise or unmix. VASP then calculated the cells in r²SCAN+rVV10 at one k-point, without spin. A cell counts as relaxed if no force is over 0.15 eV/Å. A learned potential proposes how the ions follow a strain or a field, and directions in which it slides are pinned. That can leave one cell's modulus a fifth too high. The moduli are Voigt's averages, an upper bound. Neighbours are counted within 0.4 Å of the sum of their covalent radii but not across four-membered rings, and their means are over the atoms. The mean bond length averages each kind of bond's median. The formation energy is from the elements' crystals and molecules, whose runs had their own cutoff and k-meshes, with no correction. The electrons' responses are plain r²SCAN's. The spectrum is of independent electrons on a finer mesh, with the empty bands raised by HSE06's shift. Tauc's line is fitted where α is 100,000 to 400,000 per cm. The index is at 1550 nm, from that spectrum alone. The index leaves out the defects' absorption, below the Tauc gap or under 0.25 eV in r²SCAN. A nearly gapless cell's index can be a fifth from the others'.", "check_against_measurements": {"summary": "Against measurements on chalcogenide films and glasses, this method's mean error, and its root-mean-square error in a change, were: density 3% low and 4% (32 cases, and 1 with no value); Young's modulus 14% low and 20% (32 cases); index 7% high and 11% (18 cases); dielectric constant κ 4% high and 24% (8 cases, and 2 with no value); Tauc gap 22% low and 29% (27 cases). Over amorphous materials of all sorts, they were 1% high and 2% for 50 bond lengths, and 1% high and 13% for 53 coordination numbers. Between like materials the Tauc gap did no better than predicting no change. There were too few cases to judge dielectric constant κ. No formation energy or thermal conductivity was compared.", "properties": {"density": {"bar": "met", "least_change_taken_as_resolved": "10%"}, "Young's modulus": {"bar": "missed, with an error in a change of 20%, against a bar of 13% and 44% for predicting no change", "least_change_taken_as_resolved": "22%"}, "refractive index": {"bar": "missed, with an error in a change of 11%, against a bar of 3.5% and 22% for predicting no change", "least_change_taken_as_resolved": "13%"}, "mean bond length": {"bar": "missed, with an error in a change of 2.7% among films, against a bar of 2% and 22% for predicting no change", "least_change_taken_as_resolved": "4%"}, "mean coordination number": {"bar": "missed, with an error in a change of 13% (15% among films), against a bar of 10% and 69% for predicting no change", "least_change_taken_as_resolved": "17%"}}, "failed": {"Tauc gap, between like materials": "an error in a change of 29%, against a bar of 9% and 24% for predicting no change"}}, "atoms_in_the_cell": {"As": 38, "Ge": 31, "Se": 31}, "density_g_per_cm3": 4.754, "youngs_modulus_gpa": 35.214, "mean_coordination": 2.98, "mean_bond_length_angstrom": 2.452, "formation_energy_ev_per_atom": -0.032, "refractive_index": 3.863, "tauc_gap_ev": 0.672, "bulk_modulus_gpa": 25.507, "shear_modulus_gpa": 13.865, "hse06_gap_between_levels_at_gamma_ev": 0.829, "failures": ["It gave no response to a field. Its ε∞ was very uneven or far too large, as a level in the gap can make it, and is left out."], "structure_from_the_learned_potential": {"cubic_cell_side_angstrom": 13.86, "positions_angstrom": {"As": [[0.385, 1.09, 2.088], [12.34, 7.758, 12.162], [11.935, 5.48, 11.135], [0.201, 11.198, 7.502], [5.713, 13.256, 11.42], [2.28, 3.609, 10.73], [1.902, 6.854, 12.163], [5.428, 7.976, 7.681], [7.552, 2.628, 12.012], [11.718, 13.761, 12.688], [3.919, 12.857, 2.458], [3.734, 11.295, 9.027], [6.649, 7.634, 11.323], [5.544, 5.626, 10.312], [13.438, 0.848, 5.852], [1.126, 0.627, 13.641], [1.169, 11.025, 2.367], [8.463, 0.808, 2.191], [11.367, 0.646, 7.182], [3.836, 5.062, 12.006], [12.352, 13.372, 2.267], [3.628, 4.446, 7.78], [8.736, 4.514, 13.101], [4.923, 2.171, 0.784], [7.522, 6.686, 13.464], [3.782, 6.646, 8.931], [6.21, 7.882, 3.977], [5.918, 11.083, 10.273], [5.419, 5.837, 0.508], [0.057, 10.598, 4.509], [7.118, 6.317, 7.281], [8.639, 7.258, 9.857], [1.677, 13.243, 3.377], [8.133, 7.333, 5.376], [3.831, 12.297, 12.616], [11.035, 7.732, 0.408], [10.172, 4.916, 7.465], [13.183, 11.553, 0.839]], "Ge": [[10.489, 8.66, 10.824], [8.632, 9.909, 5.444], [2.218, 12.431, 10.739], [4.366, 8.05, 0.663], [1.347, 6.36, 0.671], [6.23, 5.686, 2.865], [1.257, 4.665, 7.165], [10.457, 2.77, 6.205], [7.559, 11.996, 8.678], [3.488, 0.255, 0.372], [9.065, 2.929, 3.395], [12.106, 9.095, 3.822], [7.666, 8.87, 1.949], [7.131, 1.261, 0.192], [10.25, 13.504, 0.924], [12.657, 3.646, 12.727], [10.821, 12.344, 10.803], [0.976, 13.524, 7.524], [1.211, 2.998, 12.924], [1.95, 9.385, 8.247], [5.151, 2.963, 12.373], [9.471, 5.219, 10.901], [6.769, 12.645, 4.718], [3.712, 5.179, 5.41], [11.486, 9.9, 1.566], [12.555, 12.694, 4.685], [12.818, 6.431, 1.466], [4.438, 12.581, 7.059], [12.374, 5.139, 8.62], [12.867, 11.197, 9.643], [4.266, 7.595, 5.587]], "Se": [[0.872, 0.367, 9.883], [5.151, 3.931, 4.013], [9.669, 10.586, 11.937], [12.851, 6.816, 3.796], [2.047, 4.103, 1.024], [5.28, 0.545, 3.663], [9.103, 13.577, 9.65], [4.892, 11.098, 5.312], [11.899, 4.231, 1.045], [9.493, 11.231, 1.749], [6.582, 13.696, 7.228], [10.98, 9.278, 5.848], [3.017, 0.528, 6.63], [10.334, 13.069, 5.538], [2.597, 7.662, 2.231], [3.951, 1.897, 10.602], [1.528, 4.35, 4.832], [8.548, 5.128, 2.564], [8.138, 2.606, 5.57], [13.595, 3.116, 8.24], [0.06, 6.681, 7.699], [11.862, 9.131, 8.97], [7.173, 12.839, 13.303], [2.26, 8.825, 5.782], [3.273, 8.717, 12.493], [11.377, 3.028, 4.011], [0.631, 10.732, 11.368], [8.474, 10.012, 7.895], [9.224, 3.56, 9.204], [5.8, 9.936, 0.864], [11.115, 2.04, 11.806]]}}, "structure_relaxed_by_dft": {"cubic_cell_side_angstrom": 13.814, "positions_angstrom": {"As": [[0.24, 1.013, 2.08], [12.63, 7.775, 12.154], [11.96, 5.608, 11.085], [0.208, 11.065, 7.433], [5.685, 13.278, 11.5], [2.291, 3.57, 10.688], [1.442, 6.801, 12.299], [5.311, 8.003, 7.76], [7.496, 2.685, 11.979], [11.778, 0.138, 12.563], [3.807, 12.673, 2.507], [3.808, 11.272, 8.998], [6.486, 7.601, 11.152], [5.509, 5.513, 10.275], [13.432, 0.858, 5.802], [1.038, 0.526, 13.592], [1.009, 10.893, 2.169], [8.629, 0.972, 2.121], [11.474, 0.821, 7.323], [3.822, 5.038, 12.017], [12.04, 13.319, 2.255], [3.638, 4.327, 7.708], [8.731, 4.586, 12.936], [4.881, 2.114, 0.793], [7.52, 6.743, 13.243], [3.726, 6.512, 8.914], [6.178, 7.912, 4.069], [5.955, 11.146, 10.293], [5.5, 5.844, 0.514], [0.031, 10.549, 4.408], [7.123, 6.408, 7.484], [8.468, 7.405, 9.626], [1.495, 13.072, 3.295], [8.147, 7.458, 5.484], [3.787, 12.244, 12.604], [11.179, 7.498, 0.337], [10.227, 5.039, 7.404], [12.808, 11.474, 0.855]], "Ge": [[10.383, 8.685, 10.985], [8.509, 9.984, 5.467], [2.254, 12.426, 10.664], [4.26, 7.975, 0.632], [1.288, 6.165, 0.876], [6.326, 5.772, 2.877], [1.294, 4.626, 7.058], [10.5, 2.845, 6.186], [7.583, 12.126, 8.71], [3.408, 0.201, 0.459], [9.117, 3.064, 3.336], [12.044, 8.935, 3.887], [7.639, 8.552, 1.696], [7.157, 1.338, 0.246], [10.05, 13.363, 0.628], [12.645, 3.706, 12.601], [10.891, 12.465, 10.763], [1.005, 13.377, 7.391], [1.189, 2.912, 12.847], [2.043, 9.305, 8.182], [5.077, 2.952, 12.342], [9.42, 5.379, 10.731], [6.959, 12.733, 4.717], [3.77, 5.104, 5.367], [11.297, 9.631, 1.636], [12.429, 12.662, 4.688], [12.745, 6.17, 1.641], [4.521, 12.514, 6.992], [12.41, 5.235, 8.598], [12.791, 11.177, 9.589], [4.302, 7.519, 5.623]], "Se": [[0.955, 0.392, 9.68], [5.207, 3.931, 3.878], [9.715, 10.763, 11.951], [12.566, 6.593, 3.96], [2.11, 3.928, 1.031], [5.295, 0.434, 3.488], [9.171, 13.7, 9.595], [5.208, 11.018, 5.323], [11.873, 3.988, 1.033], [9.089, 10.529, 1.933], [6.552, 13.789, 7.27], [10.914, 9.329, 5.878], [3.001, 0.36, 6.334], [10.455, 12.826, 6.062], [2.626, 7.493, 2.34], [3.976, 1.846, 10.514], [1.576, 4.317, 4.727], [8.665, 5.296, 2.557], [8.194, 2.712, 5.535], [13.55, 3.167, 8.181], [0.169, 6.702, 7.605], [11.726, 9.119, 9.046], [7.233, 12.847, 13.333], [2.376, 8.915, 5.706], [2.928, 8.651, 12.555], [11.443, 3.017, 4.001], [0.612, 10.807, 11.35], [8.271, 10.073, 7.915], [9.232, 3.65, 9.106], [5.698, 9.844, 0.857], [11.149, 2.207, 11.528]]}}, "run_times": ["melt and quench on a learned NEP in LAMMPS, and an anneal on PET-MAD-S 1.6, 6 runs (100 atoms): 1,113 to 1,692 s each on 4 vCPUs (AMD EPYC).", "r²SCAN+rVV10 relaxation in VASP, 6 runs (100 atoms): 284 to 802 s each on 16 vCPUs (AMD EPYC, Intel Xeon).", "r²SCAN response to a field in VASP, 4 runs (100 atoms): 1,277 to 2,892 s each on 16 vCPUs (AMD EPYC, Intel Xeon).", "r²SCAN+rVV10 force constants in VASP, 4 runs (100 atoms): 408 to 748 s each on 16 vCPUs (AMD EPYC, Intel Xeon).", "r²SCAN+rVV10 elastic constants in VASP, 6 runs (100 atoms): 665 to 1,054 s each on 16 vCPUs (AMD EPYC, Intel Xeon).", "HSE06 levels in VASP, 4 runs (100 atoms): 122 to 208 s each on 16 vCPUs (AMD EPYC, Intel Xeon).", "r²SCAN optical spectrum in VASP, 4 runs (100 atoms): 311 to 581 s each on 16 vCPUs (AMD EPYC, Intel Xeon)."]}